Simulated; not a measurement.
{"kind": "the pinning of a ferroelectric domain wall by a point defect", "material": "ZnO", "phase": "wurtzite (P6₃mc), whose non-polar parent has flat hexagonal layers. That phase is assumed, and needn't be the stable one, nor switch in practice", "condition": "on its own relaxed lattice", "wall": "180° wall on (21-30), an IDB* with a kink every 2½ cells, whose step moves those kinks", "defect": "Sn in place of Zn, with a charge of +2", "site": "at (0.333, 0.667, 0) of the non-polar parent's cell", "method": "Plane-wave PAW DFT at 0 K, with no applied field and no zero-point energy, in our DFT code, whose builds are named with the runs below. The main method is r²SCAN+rVV10, on whose forces the structures were relaxed. The periodic cell has 216 sites and two walls, and is 29 Å long. Its vectors are held at the clean cell's, midway through a step. The defect repeats every 8.5 Å along the wall, one to 89 Å², and every energy is for that area. A uniform background balances its charge, with no correction. Its images make a charged sheet, whose field can attract a wall that is more polarisable than a domain. One wall was put at 8 places, 1.1 Å apart. At each, the defect began on its own site, wherever the switching had carried that, and its diffusion wasn't searched. Deep in a domain the defect lies 8.8 Å or more from either wall. Each time DFT relaxed it, the learned potential PET-MAD then relaxed 11 shaken copies, and DFT tried the lowest other forms that it found, and those from the wall's other places, if any. A wall's stated distance leaves out any slide or lean of under a fifth of a step. At its lowest place, the host's moves and any empty site count from a clean cell whose wall lies only about there, which can shift them by 0.1 Å or more. A climbing elastic band joins each place to the next. It began on the clean wall's path, and on another too where PET-MAD found a lower one from other orders of the moving rows. The values in r²SCAN, PBEsol, LDA and HSE06 are single points on the main method's structures, stretched to each one's own lattice, which tend to agree better than separate relaxations would. Our DFT code's energies are on a shifted 2×2×1 k-mesh, at a cutoff of 540 eV (510 in HSE06). Its search for lower electronic states was on for each of those points, which were closed shells, without spin.", "numerical_checks": "For 55 cases in AlN, GaN and ZnO, a cell of 1.5 or 2 times the area, with longer columns, changed 54 bindings by 0.012 eV on average (7% of their mean size, and 0.15 eV at most, though some under 0.04 eV rose by half or more), and one by 0.22 eV, or 46% (GaN's N vacancy with a charge of +3, which took another form in the wider cell). But the barrier through the defect, less the clean wall's, fell in 46 of the 47 that have one, on average by about 100% of its mean size, and in nine enough to change its sign. For three defects in PbTiO₃, at 2.25 times the area, those two changes were 27% and 87%. For six at HfO₂'s Pbca wall, at twice the area, they were 7% and 104%, and for a charged vacancy the second changed sign. At another of HfO₂'s (010) walls three bindings fell by 8 to 38%, most for a charged vacancy that had held the wall partway through a step. So barriers, and such bindings, hold only for the cell that is named. Other walls of fluorites, and the niobates, hadn't been compared so. In 16 cases VASP's bindings on the same structures differed by 4% on average. Three times as many shaken copies changed none of 15 defects in AlN, HfO₂ and PbTiO₃ by over 1 meV, but shakes can miss a lower form altogether. Only fluorites can have had such starts, and the method says if they did. ", "series": ["The 180° wall on (21-30), an IDB* with a kink every 2½ cells, whose step moves those kinks, in ZnO, on its own relaxed lattice, with a defect at (0.333, 0.667, 0) of the non-polar parent's cell, in a supercell of 216 sites, changing the defect"], "lab_check": "No measured barrier or binding energy was found, nor any directly measured wall energy, so those are unchecked. The main method met five of six marks on walls' structure and gap, which were set beforehand. At GaN's (10-10) wall one domain's Ga layers lie 7.5 pm along c from the other's N layers, against a measured 8 ± 1 (7% less), and the wall expands by 4.7 pm, against 0 ± 4, which is the miss (1.7% of the planes' spacing; Labat et al., doi:10.1021/acsnano.5b03857). That plane is lower than (11-20), as is seen. The gap there is unchanged within 0.4%, where luminescence suggests a fall of 0.55% (arXiv:1607.04036). That met its mark only barely, so small changes of a gap shouldn't be trusted. In GaN with 31% Sc, the steps between facing columns are 2% larger for the metals, and 15% smaller for N, than those imaged in a film that its authors modelled at that share (arXiv:2312.08645).", "frame": "The wall lies in the xy plane, with the domain A above it and B below, and a step moves it upwards, so that B grows. From the non-polar parent, A's cations are shifted against its anions towards +x, and B's towards −x, and at a 90° wall both towards +z as well. A row is a line of atoms along x.", "meanings": "The binding energy is how far the lowest of the wall's places lies below the defect deep in the domain that it prefers. It's about zero or negative for a defect that repels the wall. The highest climb is the largest rise from any place to a later one as the wall passes, where steps beyond those calculated are taken to have the clean barrier.", "binding_energy_eV": {"r²SCAN+rVV10": 0.303, "r²SCAN": 0.294, "PBEsol": 0.298, "LDA": 0.309, "HSE06": 0.279}, "energy_deep_in_B_less_that_deep_in_A_eV": {"r²SCAN+rVV10": 0.0, "r²SCAN": 0.0, "PBEsol": 0.0, "LDA": 0.001, "HSE06": -0.002}, "clean_wall's_barrier_eV": {"r²SCAN+rVV10": 0.491, "r²SCAN": 0.486, "PBEsol": 0.482, "LDA": 0.524, "HSE06": 0.486}, "barrier_of_the_step_through_the_defect_upwards_and_downwards_eV": {"r²SCAN+rVV10": [0.131, 0.127], "r²SCAN": [0.142, 0.138], "PBEsol": [0.146, 0.143], "LDA": [0.152, 0.149], "HSE06": [0.16, 0.156]}, "highest_climb_to_pass_the_defect_upwards_and_downwards_eV": {"r²SCAN+rVV10": [0.794, 0.806], "r²SCAN": [0.78, 0.791], "PBEsol": [0.78, 0.782], "LDA": [0.834, 0.837], "HSE06": [0.765, 0.784]}, "agreement": "The methods agree on the sign of the defect's binding energy to the wall, and span 10% of the largest value. The methods agree on the sign of the barrier of the step through the defect, as the mean of its two directions, less the clean wall's, and span 12% of the largest value. The methods agree on the sign of the highest climb to pass the defect, in the harder direction, less the clean wall's barrier, and span 5% of the largest value.", "as_the_wall_passes": {"states": ["defect deep in A", "wall 3.5 Å below the defect", "top of band 1", "wall 2.5 Å below the defect", "top of band 2", "wall 1.1 Å below the defect", "top of band 3", "wall 0.1 Å below the defect", "top of band 4", "wall 0.4 Å above the defect", "top of band 5", "wall 1.8 Å above the defect", "top of band 6", "wall 2.8 Å above the defect", "top of band 7", "wall 3.9 Å above the defect", "defect deep in B"], "energies_eV": {"r²SCAN+rVV10": [0.0, 0.056, 0.504, 0.007, 0.326, -0.246, 0.218, -0.303, -0.172, -0.299, 0.241, -0.089, 0.427, -0.016, 0.48, 0.03, 0.0], "r²SCAN": [0.0, 0.052, 0.497, 0.004, 0.318, -0.244, 0.221, -0.294, -0.152, -0.29, 0.242, -0.089, 0.421, -0.018, 0.473, 0.026, 0.0], "PBEsol": [0.0, 0.044, 0.484, 0.001, 0.304, -0.252, 0.209, -0.298, -0.151, -0.295, 0.233, -0.087, 0.413, -0.02, 0.462, 0.021, 0.0], "LDA": [0.0, 0.051, 0.527, 0.005, 0.345, -0.259, 0.24, -0.309, -0.157, -0.306, 0.268, -0.087, 0.455, -0.017, 0.505, 0.027, 0.001], "HSE06": [0.0, 0.05, 0.503, 0.006, 0.315, -0.241, 0.235, -0.281, -0.121, -0.278, 0.251, -0.088, 0.425, -0.018, 0.476, 0.023, -0.002]}}, "in_r²SCAN+rVV10": {"clean_wall_energy_mJ_per_m2": 209, "single_domain": {"lattice_Å": {"a": 3.226, "c": 5.195}, "change_of_polarisation_as_the_wall_passes_by_Berry_phases_µC_per_cm2": 170.3}, "deep_in_A": {"Sn in place of Zn": {"distances_to_the_nearest_counter_ions_Å": [1.97, 1.97, 1.97, 1.98, 3.08], "Bader_charge": 2.37}, "furthest_move_of_a_host_atom": "O, by 0.19 Å"}, "deep_in_B": {"Sn in place of Zn": {"distances_to_the_nearest_counter_ions_Å": [1.97, 1.97, 1.97, 1.98, 3.07], "Bader_charge": 2.37}, "furthest_move_of_a_host_atom": "O, by 0.19 Å"}, "at_the_lowest_of_the_wall's_places": {"Sn in place of Zn": {"distances_to_the_nearest_counter_ions_Å": [1.98, 1.99, 1.99, 2.1, 2.15], "Bader_charge": 2.44}, "furthest_move_of_a_host_atom": "O, by 0.73 Å"}}, "from_the_last_filled_level_to_the_first_empty_one_on_the_k-mesh_deep_in_A_deep_in_B_and_at_the_lowest_place_eV": {"about": "The charged sheet bends the bands across this cell, which can narrow these by 1 eV or more, and in a squat cell its images can widen them. So they're neither the crystal's gap nor a lone defect's level.", "r²SCAN+rVV10": [1.1, 1.1, 1.18], "HSE06": [2.1, 2.09, 2.2], "with_the_walls_and_no_defect": {"r²SCAN+rVV10": 2.1, "HSE06": 3.34}}, "structure_in_r²SCAN+rVV10": {"about": "The atoms within 3.9 Å of the defect at the lowest of the wall's places, in Å from it.", "atoms": ["Sn 0.000 0.000 0.000", "O -0.195 1.928 0.406", "O 0.221 -0.613 -1.880", "O -0.251 -1.271 1.512", "O 2.098 -0.011 0.055", "O -2.146 -0.035 -0.072", "Zn 2.282 -0.632 -1.883", "Zn -2.321 -1.299 1.496", "Zn -2.385 1.889 0.391", "Zn 0.329 -3.143 1.157", "Zn -0.395 -2.500 -2.232", "Zn 0.351 2.473 2.270", "Zn 2.814 1.835 0.416", "Zn -0.346 3.168 -1.186", "Zn 0.357 -0.607 3.353", "Zn -0.396 0.668 -3.347", "Zn 2.864 -1.256 1.482", "Zn -2.892 -0.619 -1.861", "O 0.250 -3.591 -0.746", "O -0.329 1.200 3.551", "O 0.267 2.436 -2.856"]}, "run_times": ["r²SCAN+rVV10 relaxation of the unit cell in our DFT code, with starts or steps proposed by the learned potential PET-MAD, and its Berry phases (4 atoms): 22 s on 8 vCPUs (AMD EPYC).", "r²SCAN+rVV10 relaxations and elastic bands of a clean wall in our DFT code, with starts or steps proposed by the learned potential PET-MAD (108 atoms): 1,025 s on 8 vCPUs (AMD EPYC).", "r²SCAN+rVV10 single points in our DFT code, with a search for lower electronic states (108 atoms): 145 s on 8 vCPUs (AMD EPYC).", "r²SCAN+rVV10 relaxations and elastic bands of the clean wall in the defect's cell, in our DFT code, with starts or steps proposed by the learned potential PET-MAD (216 atoms): 2,469 s on 32 vCPUs (AMD EPYC).", "r²SCAN+rVV10 relaxations of the defect with the wall at one place, in our DFT code, with starts or steps proposed by the learned potential PET-MAD, 10 runs (216 atoms): 182 to 766 s each on 16 vCPUs (AMD EPYC, Intel Xeon).", "r²SCAN+rVV10 relaxations in our DFT code, where the defect's forms at the wall's places differed, from each other's (216 atoms): 1,368 s on 16 vCPUs (AMD EPYC).", "r²SCAN+rVV10 elastic bands of one step of the wall, in our DFT code, with starts or steps proposed by the learned potential PET-MAD, 7 runs (216 atoms): 1,097 to 3,714 s each on 16 vCPUs (AMD EPYC, Intel Xeon).", "r²SCAN+rVV10 single points in our DFT code, with a search for lower electronic states, 2 runs (216 atoms): 410 to 3,168 s each on 16 vCPUs (AMD EPYC, Intel Xeon).", "r²SCAN relaxation of the unit cell in our DFT code, with starts or steps proposed by the learned potential PET-MAD, and its Berry phases (4 atoms): 23 s on 8 vCPUs (AMD EPYC).", "r²SCAN single points in our DFT code, with a search for lower electronic states, 2 runs (216 atoms): 437 to 1,029 s each on 16 vCPUs (AMD EPYC, Intel Xeon).", "PBEsol relaxation of the unit cell in our DFT code, with starts or steps proposed by the learned potential PET-MAD, and its Berry phases (4 atoms): 19 s on 8 vCPUs (AMD EPYC).", "PBEsol single points in our DFT code, with a search for lower electronic states, 2 runs (216 atoms): 432 to 976 s each on 16 vCPUs (Intel Xeon).", "LDA relaxation of the unit cell in our DFT code, with starts or steps proposed by the learned potential PET-MAD, and its Berry phases (4 atoms): 22 s on 8 vCPUs (AMD EPYC).", "LDA single points in our DFT code, with a search for lower electronic states, 2 runs (216 atoms): 385 to 1,049 s each on 16 vCPUs (AMD EPYC, Intel Xeon).", "HSE06 relaxation of the unit cell in our DFT code, with starts or steps proposed by the learned potential PET-MAD (4 atoms): 25 s on 8 vCPUs (AMD EPYC).", "HSE06 single points in our DFT code, with a search for lower electronic states (216 atoms): 5,694 s on 32 vCPUs (AMD EPYC).", "HSE06 single points in our DFT code, with a search for lower electronic states (216 atoms): 396 s on one H100."]}